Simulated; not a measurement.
{"formula": "FeRu5Ga6", "space_group": "Immm", "property": "plasma frequency and Fermi velocity", "method": {"name": "r²SCAN", "program": "The DFT code and BoltzTraP2 26.3.1", "known_error": "In our tests on 28 metals, its plasma frequencies missed the measured ones by 13% in the median and were mostly too high, most of all in the magnets Fe and FeSn, at 1.7 and 2.6 times the measured."}, "notes": ["BoltzTraP2 interpolated the bands from 784 irreducible k-points. The sums over the Fermi surface are at 300 K, without spin–orbit coupling. The plasma frequency is Drude's, unscreened. All electrons are taken to have one mean free path λ, which isn't calculated. Correlations that make electrons heavier are left out.", "These are the figures of the magnetic order that is given, and can change much with that order.", "The remaining notes are on the crystal's structure and ground state.", "r²SCAN puts the magnetic metals Cr, Fe and Co too low in energy beside many of their compounds, so one that has been made can seem unstable, most of all where that element is among its competing phases.", "r²SCAN can give a metal moments that are too large, or that the real one lacks, and can choose the wrong order."], "caution": "The crystal's structure or ground state is in some doubt; see the notes after the results.", "structure": {"cell": {"a": 4.208, "b": 6.096, "c": 12.669}, "sites": [["Fe", "2a", 0, 0, 0], ["Ru", "2d", 0.5, 0, 0.5], ["Ru", "4i", 0, 0, 0.3294], ["Ru", "4j", 0.5, 0, 0.1502], ["Ga", "4h", 0, 0.2292, 0.5], ["Ga", "8l", 0, 0.2598, 0.1719]], "relaxed_in": "r²SCAN", "starting_structure": "a calculated one from the Alexandria database"}, "values": {"plasma_frequency_eV": 3.88, "rms_fermi_velocity_1e5_m_per_s": 5.14, "resistivity_times_mean_free_path_1e-16_ohm_m2": 18.1, "lowest_plasma_frequency_eV": 2.83, "highest_plasma_frequency_eV": 4.74, "resistivity_times_mean_free_path_along_best_axis_1e-16_ohm_m2": 13.3, "resistivity_times_mean_free_path_along_worst_axis_1e-16_ohm_m2": 29.0}, "ground_state": {"method": "r²SCAN", "program": "dft", "energy_above_hull_meV_per_atom": 32, "magnetic_order": "antiferromagnetic", "kind_of_order_is_decided_in_this_method": false}, "notes_on_the_results": {"notes": ["The plasma frequency is 4.74 eV along a, 3.83 along b and 2.83 along c, with a root mean square of 3.88. On their own k-mesh, these sums have 0.29 states per eV and atom at the Fermi level.", "The resistivity times λ is 13.3 × 10⁻¹⁶ Ω m² along a, 17.7 along b and 29.0 along c, with a harmonic mean of 18.1.", "The remaining notes are on the crystal's structure and ground state.", "The magnetic order is undecided, since the lowest states are too close to rank with confidence."]}, "run_times": {"this_property": ["r²SCAN single point with band energies, 9 runs (24 atoms, 270 k-points, spin-polarised): from 42 s (bands at 50 k-points) to 2.8 min (bands at 320 k-points) on 16 vCPUs (AMD EPYC), summing to 17 min.", "BoltzTraP2, band interpolation and Boltzmann transport, 4 runs (24 atoms): from 5 s (22 bands, 50 irreducible k-points) to 9 s (24 bands, 784 irreducible k-points) on 4 vCPUs (AMD EPYC), summing to 27 s.", "Together these used 4.7 vCPU-hours."]}}